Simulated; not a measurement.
{"formula": "Zr2PdSb3", "space_group": "P-4m2", "property": "Bader charges", "method": {"name": "r²SCAN, with Bader's analysis of the density", "program": "our DFT code", "known_error": "In our tests on over 100 crystals, our DFT code's and VASP's mean charges of an element differed by 0.01 e in the median, and by about 0.3 e at most, in perchlorates, where our DFT code's match a calculation with all the electrons."}, "notes": ["Sites are numbered by element in the order of the structure's list, and are given only where an element's atoms differ by 0.05 e or more.", "A Bader charge is not an oxidation state: in a salt it's usually smaller, and in an alloy it also counts how the atoms share the space.", "Our own script averages the atoms' charges, and gives any maximum of the density on a bond between two like atoms of a non-metal or metalloid to those atoms.", "Electrons between the atoms, as in an electride, count as an atom's unless the density has a maximum there.", "The values leave out spin–orbit coupling."], "structure": {"cell": {"a": 3.949, "c": 8.665}, "sites": [["Zr", "2g", 0, 0.5, 0.2622], ["Pd", "1a", 0, 0, 0], ["Sb", "1b", 0.5, 0.5, 0], ["Sb", "2g", 0, 0.5, 0.6195]], "relaxed_in": "r²SCAN", "starting_structure": "a calculated one from the Materials Project"}, "values": {"mean_charges_e": {"Zr": 1.52, "Pd": -0.67, "Sb": -0.79}, "charges_of_unlike_sites_e": {"Sb1": -0.46, "Sb2": -0.95}, "mean_basin_volumes_Å3": {"Zr": 15.2, "Pd": 20.6, "Sb": 28.0}}, "ground_state": {"method": "r²SCAN", "program": "our DFT code", "energy_above_hull_meV_per_atom": 87, "magnetic_order": "none"}, "run_times": {"this_property": ["Our DFT code, r²SCAN single point with Bader charges (6 atoms, 648 k-points): 19 s on 4 vCPUs (AMD EPYC)."]}}